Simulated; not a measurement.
{"formula": "CoPdPt14", "space_group": "Amm2", "property": "relaxed structure and formation energy", "method": {"name": "r²SCAN", "program": "dft", "known_error": "On magnetic metals in our tests, it missed measured formation enthalpies by 0.08 eV per atom and volumes by 2% on average. Its competing phases and elements may have used any of our builds. Put on one zero, their energies agreed within 0.13 meV per atom in nine of ten, but about one magnetic run in fifty ended in another state."}, "notes": ["A learned potential took the relaxation's first steps, and DFT finished it. No distortion of lower symmetry was looked for, except any that an order of spins or orbitals brings, so the crystal may be unstable against one.", "The values with spin–orbit coupling rest on a further run, with no atom moved and the spins started along c. All the others leave it out.", "The hull is built from a list of measured and predicted phases of these elements, in the same method. Most of those were relaxed by a learned potential and then loosely by DFT, which in a few left the potential's cell as it was.", "In our tests the cohesive energies of 22 transition metals missed by 0.4 eV per atom on average, and a compound carries its elements' errors in proportion.", "The states at the Fermi level are averaged over about 0.1 eV.", "A label such as Pt1 counts that element's sites, in the structure's order.", "The formation energy is relative to ferromagnetic fcc Co (lower in r²SCAN than its usual form), fcc Pd (ferromagnetic in r²SCAN, unlike the real metal; the moments lower that metal by about 10 meV per Pd atom) and fcc Pt.", "Our list of phases has no other structure of this formula, so none was compared.", "r²SCAN puts the magnetic metals Cr, Fe and Co too low in energy beside many of their compounds, so one that has been made can seem unstable, most of all where that element is among its competing phases. In our tests, the formation energies of CoSb, Co₂P, Zr₂Co, HfCo₂, FeGe, FeSi and Cr₃Si lay about 0.1 to 0.2 eV per atom above measured ones, but those of Pt's alloys with Cr or Fe (CrPt₃, FePt, FePt₃ and Fe₃Pt) lay about as far below.", "r²SCAN can give a metal moments that are too large, or that the real one lacks, and can choose the wrong order."], "values": {"formation_energy_eV_per_atom": -0.004, "energy_above_hull_meV_per_atom": 48, "cohesive_energy_eV_per_atom": 5.53, "band_gap_eV": 0.0, "states_at_fermi_level_per_eV_per_atom": 1.52, "unenhanced_sommerfeld_coefficient_mJ_per_K2_per_mol_of_atoms": 3.58, "density_g_per_cm3": 19.87, "volume_Å3_per_atom": 15.13, "magnetic_order": "antiferromagnetic", "kind_of_order_is_decided_in_this_method": true, "net_moment_μB_per_formula_unit": 0.0, "formation_energy_with_spin_orbit_eV_per_atom": -0.002, "band_gap_with_spin_orbit_eV": 0.0, "states_at_fermi_level_with_spin_orbit_per_eV_per_atom": 1.42, "dimensions_of_bonding": 3, "is_polar": true, "nearest_neighbours_Å": {"Co–Pt": 2.72, "Pt–Pt": 2.73, "Pd–Pt": 2.74}, "neighbours": {"Co": "10 Pt at 2.72 to 2.79 Å and 2 Pd at 2.75 Å [anticuboctahedron]", "Pd": "10 Pt at 2.74 to 2.78 Å and 2 Co at 2.75 Å [anticuboctahedron]", "Pt1, Pt2 and Pt6": "12 Pt at 2.75 to 2.86 Å [anticuboctahedron]", "Pt3": "11 Pt at 2.74 to 2.85 Å and 1 Co at 2.76 Å [cuboctahedron]", "Pt4": "11 Pt at 2.75 to 2.82 Å and 1 Pd at 2.78 Å [cuboctahedron]", "Pt5": "2 Co at 2.72 and 2.79 Å, 8 Pt at 2.74 to 2.79 Å and 2 Pd at 2.74 and 2.77 Å [anticuboctahedron]", "Pt7": "10 Pt at 2.73 to 2.86 Å, 1 Co at 2.74 Å and 1 Pd at 2.76 Å [cuboctahedron]"}, "lowest_mixture_of_other_formulas": [{"formula": "CoPt8", "space_group": "I4/mmm", "share_of_atoms": 0.562, "formation_energy_eV_per_atom": -0.078, "structure_is_from": "OQMD"}, {"formula": "PdPt3", "space_group": "Cmmm", "share_of_atoms": 0.25, "formation_energy_eV_per_atom": -0.03, "structure_is_from": "Alexandria"}, {"formula": "Pt", "share_of_atoms": 0.188}], "energy_above_that_mixture_meV_per_atom": 48}, "structure": {"cell": {"a": 9.215, "b": 5.501, "c": 9.549}, "sites": [["Co", "2a", 0, 0, 0], ["Pd", "2a", 0, 0, 0.4944], ["Pt", "2b", 0.5, 0, 0.1666], ["Pt", "2b", 0.5, 0, 0.6686], ["Pt", "4c", 0.2439, 0, 0.8315], ["Pt", "4c", 0.2491, 0, 0.3306], ["Pt", "4d", 0, 0.2492, 0.2455], ["Pt", "4e", 0.5, 0.25, 0.9178], ["Pt", "8f", 0.2441, 0.2481, 0.0798]], "relaxed_in": "r²SCAN", "before_relaxation": {"source": "a calculated one from the Alexandria database", "space_group": "Amm2", "cell": {"a": 9.255, "b": 5.551, "c": 9.632}, "sites": [["Co", "2a", 0, 0, 0], ["Pd", "2a", 0, 0, 0.4981], ["Pt", "2b", 0.5, 0, 0.168], ["Pt", "2b", 0.5, 0, 0.6686], ["Pt", "4c", 0.2429, 0, 0.836], ["Pt", "4c", 0.2495, 0, 0.3342], ["Pt", "4d", 0, 0.2489, 0.2484], ["Pt", "4e", 0.5, 0.2494, 0.9185], ["Pt", "8f", 0.2446, 0.2479, 0.0835]]}}, "notes_on_the_results": {"notes": ["Against the structure on which the magnetic orders were first compared, the lowest one's relaxation shifts atoms by up to 0.05 Å."]}, "run_times": {"relaxation_and_ground_state": ["The learned potential PET-OMat, first guess at the structure, which DFT may not use (16 atoms): 10 s on 4 vCPUs (AMD EPYC).", "r²SCAN single point, 2 runs (16 atoms): 58 s (180 k-points, light settings) and 69 s (48 k-points, spin-polarised) on 4 vCPUs (Intel Xeon).", "r²SCAN single point, 10 runs (spin-polarised): from 49 s (16 atoms, 180 k-points, light settings) to 6.2 min (32 atoms, 504 k-points) on 16 vCPUs (Intel Xeon), summing to 29 min.", "r²SCAN relaxation, 4 runs (spin-polarised): from 99 s (16 atoms, 180 k-points, 6 steps) to 5.9 min (32 atoms, 504 k-points, 4 steps) on 16 vCPUs (Intel Xeon), summing to 16 min.", "r²SCAN single point (32 atoms, 96 k-points, spin-polarised, light settings): 6.3 min on 32 vCPUs (Intel Xeon).", "r²SCAN single point with band energies (32 atoms, 504 k-points, bands at 120 k-points, spin-polarised): 14 min on 16 vCPUs (Intel Xeon).", "r²SCAN single point with density of states (32 atoms, 54 k-points, 432-point k-mesh for the density of states, spin-polarised): 4.7 min on 16 vCPUs (Intel Xeon).", "r²SCAN+SOC single point with density of states (32 atoms, 54 k-points, 432-point k-mesh for the density of states): 12 min on 16 vCPUs (Intel Xeon).", "Together these used 24 vCPU-hours."]}}